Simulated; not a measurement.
{"formula": "Mg3CdTe4", "space_group": "P-4m2", "property": "point defect", "of": {"defect": "N on Te's site", "site": ["Te", "2g", 0, 0.5, 0.1243]}, "method": {"name": "r²SCAN+rVV10 supercell at one k-point, searched from several starting structures in PBEsol, corrected for its size, and set against HSE06's band edges", "program": "VASP 6.6.1, with our DFT code for the band edges and the permittivity, and pydefect 0.10.1 for the correction", "known_error": "Twenty-four acceptors' levels were 0.26 eV from measured ones on average, and mostly too deep; formation energies were 0.5 eV off for Schottky and Frenkel pairs, nearly all in halides, and a like calculation of neutral oxygen vacancies was 0.8 eV off."}, "notes": ["Charges from +3 to −1 were calculated, in a supercell of 48 atoms whose images lie 10.2 Å apart. There, at one mean-value k-point, away from Γ, VASP relaxed 15 defect structures with PBEsol, and then, with r²SCAN+rVV10, the best at each charge that the defect held. A relaxation stops, often at its first step in the second functional, once it is predicted to gain under 4 meV more in the first or 8 meV in the second, and that gain is counted. One that runs out of steps may have up to 50 meV left. The size correction (after Kumagai and Oba) uses a static permittivity of 7.8 to 7.9 by axis. Of two sites it is on the one that is lowest at a charge of −1, by 0.64 eV in PBEsol. Its other charges were started only there, and on another site its levels may differ.", "Only the nearest neighbours are listed, so longer bonds may be left out.", "The remaining notes are on the crystal's structure and ground state.", "The gap in r²SCAN+rVV10 is typically 20 to 30% too narrow, by our tests.", "With spin–orbit coupling a gap in r²SCAN+rVV10 is usually too narrow, so it needn't be nearer the real one than the gap without."], "caution": "Some of these results are doubtful; see the notes after them.", "values": {"stable_charges": null, "transition_levels": null, "formation_energy_with_fermi_level_at_valence_band_top_eV": null, "formation_energy_with_fermi_level_in_mid_gap_eV": null}, "structure": {"cell": {"a": 4.571, "c": 12.894}, "sites": [["Mg", "1a", 0, 0, 0], ["Mg", "2f", 0.5, 0.5, 0.2484], ["Cd", "1d", 0, 0, 0.5], ["Te", "2g", 0, 0.5, 0.1243], ["Te", "2g", 0, 0.5, 0.6285]], "relaxed_in": "r²SCAN+rVV10", "starting_structure": "a calculated one, made by putting other elements into a structure from the Materials Project or the Crystallography Open Database and relaxing it with the learned potential PET-OMat"}, "ground_state": {"method": "r²SCAN+rVV10", "program": "our DFT code", "energy_above_hull_meV_per_atom": 2, "magnetic_order": "none"}, "notes_on_the_results": {"notes": ["The band edges are HSE06's, by our DFT code, 2.8 eV apart. Aligned by the mean electrostatic potential, HSE06's valence-band top lies 0.27 eV below r²SCAN+rVV10's, and its conduction-band bottom 0.06 eV above r²SCAN+rVV10's, whose gap is 2.45 eV with the supercell's settings. These values leave out spin–orbit coupling, which narrows the ground state's gap by 0.25 eV. Unless it is said below, a deep level stays put while those edges move, so its depth changes by that edge's shift.", "The defect's levels aren't settled, since at a charge of +3 the whole cell rearranged. Started from the same rearrangement, the perfect supercell gains nothing that matters in PBEsol, so the rearrangement is the defect's own, and reaches too far for this cell.", "The study goes on without counting those runs of the defect, so none of the numbers below is settled. As the Fermi level rises through the gap, the defect's charge goes from 0 to −1. (0/−1) lies 0.30 eV above the valence-band top and 2.47 eV below the conduction-band bottom: its hole traps itself on a pair of Te that were 4.32 Å apart, though it is at the point of spreading. That comes from the closed shell's own orbital, counted from the band edge, which avoids the self-interaction that spreads such a carrier. This level moves with that edge, so HSE06's shift is no part of its depth.", "At a charge of −1, it has 4 Mg at 2.05 Å, where Te had 4 Mg at 2.79 Å, and 4 Mg atoms have moved 0.7 Å towards the defect's site. At a charge of 0 the defect has the trapped hole. It is shared by two Te, which close from 4.32 to 3.85 Å and hold 37% and 28% of its orbital.", "Formation energy, not settled: 1.56 eV with the Fermi level in mid-gap (2.65 eV at the valence-band top and 0.18 eV at the conduction-band bottom), under the conditions of growth that favour the defect most, with chemical potentials, counted from the elements at 0 K, of −1.03 eV for N and −1.03 eV for Te, in equilibrium with elemental Cd, N₂ gas at 1000 K and 1 bar and solid MgTe from the Materials Project. These energies put the crystal 2 meV per atom above its competing phases of other formulas, which is within the functional's error, so it is taken as level with them, which narrows the chemical potentials' range or fixes them.", "At a charge of 0 the defect can capture an electron from the conduction-band bottom, which frees 2.47 eV. Its luminescence isn't settled, since its levels aren't, so these numbers are only for information. The atoms then move, by 5.2 amu^½ Å in mass-weighted distance, and give 0.54 eV to phonons, so the emission peaks at 1.93 eV. Of that relaxation, 0.09 eV is the correction for the cell's size, mostly for the ions' polarisation beyond it. The motion and its forces are only those within the cell. By the forces that set off that motion, the phonons' mean energy is 23 meV, and so the Huang–Rhys factor is 24. That makes the band 0.26 eV wide at half its height in the cold, and 0.41 eV at 300 K. The two states' parabolas cross 1.7 eV up, which is the classical barrier to capture without light. Any error in HSE06's gap passes into these energies.", "At a charge of +3 at least one starting structure didn't settle, or rearranged the whole cell, and is left out.", "These further numbers aren't settled. A state at a charge of +3 isn't counted, since the whole cell rearranged. If it is counted, then by r²SCAN+rVV10's own states, at +3, +2, +1, 0 and −1, without the trapped one, the uncounted state at a charge of +3 misses being stable by 0.64 eV."]}, "run_times": {"this_property": ["Our DFT code, r²SCAN single point, 2 runs (8 atoms): 7 s (32 k-points) and 13 s (128 k-points) on 4 vCPUs (Intel Xeon).", "Our DFT code, r²SCAN single point with band energies, 3 runs (8 atoms): from 9 s (32 k-points, bands at 3 k-points) to 15 s (147 k-points, bands at 4 k-points) on 4 vCPUs, summing to 38 s.", "Our DFT code, HSE06 single point with band energies (8 atoms, 36 k-points, bands at 2 k-points): 54 s on 16 vCPUs (AMD EPYC).", "Our DFT code, r²SCAN DFPT Γ-point phonons, permittivity and Born charges with their ground state (8 atoms, 72 k-points, further k-points of its own for the field's response): 49 s on 16 vCPUs (AMD EPYC).", "pydefect, finite-size charge corrections, 23 runs: 2 to 3 s each on 4 vCPUs (AMD EPYC), summing to 48 s.", "Its runs, timed or not, include those on the perfect crystal, and any on an element, but not those behind its hull of competing phases."]}}